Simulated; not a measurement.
{"fragment": "NH", "formula": "HN", "covered_by": "O*, 10 in the cell, or 10.7 a nm²", "face": "NiAl(110)", "about": "Part of a network of reactions for the thermal atomic layer deposition of NiAl on itself. The slab was cut from the crystal at rev-vdW-DF2's lattice (a = 2.881 Å), and is 6.2 Å thick, with its lowest 50% of atoms held and Al and Ni outermost. In rev-vdW-DF2 it had the lowest surface energy of 8 endings of 5 low-index faces that aren't polar, each in its smallest cell, at chemical potentials midway between those of the film's equilibria with its two neighbouring solids. In rev-vdW-DF2's tests of this slab with Cl, CO and an adatom, a finer k-mesh than the energies' moved an energy of adsorption by up to 0.02 eV (1.2%), a wider cell (where the site was the same) by 0.01 eV (1.1%), and more held layers by 0.04 eV (2.9%), where the percentages are of those energies' mean size.", "method": "Plane-wave PAW DFT in our DFT code. rev-vdW-DF2 made the structures and vibrations, from starts that learned potentials proposed, and r²SCAN+rVV10, optB88-vdW and RPBE are single points on those structures. optB88-vdW is close kin to rev-vdW-DF2, so their agreement shows little. RPBE has no dispersion, so it binds large fragments too weakly, to the slab and to each other. A star marks what is adsorbed. Energies are electronic, with no zero-point energy unless they say so. PET-MAD ran with D3 dispersion. The slab is Al32Ni32, with its lowest 32 atoms held, in a cell of 0.94 nm² by 22.5 Å, with a dipole correction. Its k-mesh is 2×2 shifted for structures and 3×3 for energies, which are extrapolated from a Gaussian smearing of 0.2 eV. Each energy had a search for lower electronic states. rev-vdW-DF2's also tested for a magnet, and the other methods have spin only where it found one. In a bond or a structure the slab's atoms are marked (s) and the layer's (l), and z is from the slab's highest atom under the layer alone. Atoms count as bonded within 1.22 times the sum of their covalent radii plus 0.1 Å, and hollows of different stacking aren't told apart. Wavenumbers are with the slab held still, so by the reduced mass the stretch of a bond to one of its atoms is too low, by up to about half where that atom is much the lighter. The layer is held still too, so the stretch of a heavy atom's bond to one of its light atoms can be several times too low. The layer's copies are spectators, and whatever the equation names is added to them. Every structure has that same count, which stay whole on the slab but are arranged anew, and its energy is taken against the layer alone, as its own search arranged it, which needn't be the lowest way. What is added can squeeze the spectators into the rest of a small cell, which can cost more than on a wide face at this coverage. Only a metal atom that is added, bare or in a complex, may bond to spectators, and not if one of its ligands is their like. Any other bond to one counts as another species, and so as another step. Whether such a layer would form, or last at a process's temperature, isn't tested here.", "the_layer_alone_in_rev-vdW-DF2": {"copies_by_their_bonds": {"O to 2 Al and 1 Ni": 8, "O to 2 Al": 2}, "it_rebuilds_the_face": "It moves atoms of the slab by up to about 1.0 Å."}, "known_errors": ["Against 9 binding energies of H, O and small molecules on Ru, Rh and Ir, derived from measurements, the mean absolute error was 0.33 eV (29% of the mean size) in rev-vdW-DF2, 0.49 (43%) in r²SCAN+rVV10, 0.33 (29%) in optB88-vdW and 0.29 (25%) in RPBE. In rev-vdW-DF2, all of them were too strong. RPBE's error is mostly that of NH₃ and two alkanes, which it binds too weakly or not at all. In rev-vdW-DF2, 7 differences between them of over 0.2 eV (0.61 on average) were 25% off, and 100% had the right sign. So rev-vdW-DF2 missed our pass mark (0.2 eV and 25%, with differences under 50% off and 85% right in sign). Trends between faces are barely tested. No measured case had a halogen, a precursor or a large ligand, or was on Mo or a compound.", "That check is of clean faces. Among spectators only two values were checked, water's binding among O on Ru and CO's barrier to burning among O on Rh (with 0.44 of a layer, against the measured 0.5), and the mean absolute error was 0.18 eV (20% of the mean size) in rev-vdW-DF2, 0.33 (37%) in r²SCAN+rVV10, 0.18 (21%) in optB88-vdW and 0.27 (30%) in RPBE. These are too few for a pass.", "A lower arrangement may exist. A fragment that is no step's reactant has seldom had such a start.", "Of 161 random states and tops on covered faces, a search twice as long from another seed found one lower by over 0.1 eV for 29 (18%), by 1.12 eV at most, and only a higher one for 25. It found one for 1 of the 2 that had none.", "In 14 random cases with no spin in the narrower cells, VASP's r²SCAN+rVV10 gave the saddles' heights over their two ends within 0.008 eV of this program's on average (1.0% of their mean size), and 0.04 eV at worst."], "search": "The learned potential PET-MAD relaxed 56 starts, and then 32 changes to the lowest. Some were set aside, as it bonded to a spectator (4 starts). Another learned potential relaxed the lowest again. DFT relaxed 3 of the proposed structures.", "reaction": "NH3(g) → NH* + H2(g)", "its_energy_eV": {"covered": {"rev-vdW-DF2": -0.17, "r²SCAN+rVV10": -0.29, "optB88-vdW": -0.32, "RPBE": 0.43, "range": "0.75 eV, 248% of their mean size (0.15 eV without RPBE)", "signs": "differ, but only by RPBE's"}, "clean": {"rev-vdW-DF2": -0.32, "r²SCAN+rVV10": -0.35, "optB88-vdW": -0.42, "RPBE": 0.18}}, "rise_from_the_clean_face_eV": {"rev-vdW-DF2": 0.15, "r²SCAN+rVV10": 0.06, "optB88-vdW": 0.1, "RPBE": 0.25, "range": "0.19 eV, 136% of their mean size (0.09 eV without RPBE)", "signs": "agree"}, "in_rev-vdW-DF2": {"bonded": "N to 2 Al and 1 Ni", "bonded_on_the_clean_face": "N to 2 Al and 1 Ni", "bonds_to_the_slab_Å": {"N1–Al(s)": [1.8, 1.86], "N1–Ni(s)": [1.98]}, "own_bonds_Å": {"N1–H2": 1.03}, "bader_charge_e": -1.38, "bader_charges_e": {"N1": -1.77, "H2": 0.39}, "work_function_eV": {"the_layer_alone": 5.43, "with_it": 4.99}, "wavenumbers_cm-1": "386 512 650 732 904 3367", "to_the_nearest_spectators_Å": ["N1–O(l) 2.79", "N1–O(l) 2.86", "N1–O(l) 3.00"], "structure_Å": "N1 0.00 0.00 0.28; H2 0.55 -0.10 1.14; Al(s) -1.70 -0.58 0.09; Al(s) 0.21 1.56 -0.72; Ni(s) 1.07 -0.88 -1.14; O(l) 1.53 2.33 0.20; O(l) 2.30 -1.69 0.30; O(l) -1.95 -2.28 0.25"}, "notes_on_the_results": {"doubts": ["NH*, with the layer, moves an atom of the slab by about 1.14 Å, so it doesn't simply lie on the face as that was cut."]}, "run_times": ["a search for a fragment's layers with the learned potential PET-MAD (80 atoms): 1,300 s on 16 vCPUs (AMD EPYC).", "anneals by molecular dynamics, and relaxations with a learned potential, and not DFT (74 atoms): 142 s on one shared H100.", "relaxations with a learned potential, and not DFT, 2 runs (74 to 76 atoms): 1 to 2 s each on one shared H100.", "rev-vdW-DF2 relaxation of a slab in our DFT code, 8 runs (74 to 76 atoms): 39 to 96 s each on 16 vCPUs (AMD EPYC, Intel Xeon).", "rev-vdW-DF2 single point on a slab in our DFT code, with a search for lower electronic states, 3 runs (74 to 76 atoms): 23 to 300 s each on 16 vCPUs (AMD EPYC, Intel Xeon).", "a search for a fragment's poses with the learned potential PET-MAD (66 atoms): 116 s on 16 vCPUs (Intel Xeon).", "a search for a fragment's poses among spectators with the learned potential PET-MAD (76 atoms): 236 s on 16 vCPUs (Intel Xeon).", "r²SCAN+rVV10 single point on a slab in our DFT code, with a search for lower electronic states, 2 runs (74 to 76 atoms): 84 to 91 s each on 16 vCPUs (AMD EPYC).", "optB88-vdW single point on a slab in our DFT code, with a search for lower electronic states, 2 runs (74 to 76 atoms): 22 to 55 s each on 16 vCPUs (AMD EPYC, Intel Xeon).", "RPBE single point on a slab in our DFT code, with a search for lower electronic states, 2 runs (74 to 76 atoms): 21 to 69 s each on 16 vCPUs (AMD EPYC, Intel Xeon).", "rev-vdW-DF2 force constants of an adsorbate by finite differences in our DFT code (76 atoms): 128 s on 16 vCPUs (AMD EPYC)."]}